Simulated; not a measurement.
{"formula": "Mn6FeCo", "space_group": "P4/mmm", "property": "electric field gradients and quadrupole couplings", "method": {"name": "r²SCAN", "program": "dft", "known_error": "In our tests on 74 crystals, none a known magnet or with a U, 83 quadrupole couplings lay typically 10% from the measured ones, but small ones can be far off, and in four salts with nearly degenerate d orbitals Fe's Mössbauer splittings were mostly 1.6 to 3 times too large."}, "notes": ["The gradients are for atoms at rest. Vzz is the tensor's principal value of largest size. A coupling is the size of eQVzz/h, for the isotope's tabulated quadrupole moment Q (Stone, IAEA, INDC(NDS)-0833, 2021). A site's number counts its element's sites in the structure's order.", "The gradients are those of the magnetic state, whose order, uneven filling of the orbitals or slight distortion can give a site a gradient or an asymmetry that the structure's symmetry forbids. Where it makes a site's atoms differ, the largest is given. An NQR line leaves out the hyperfine field of that order, which would split it.", "The remaining notes are on the crystal's structure and ground state.", "r²SCAN puts the magnetic metals Cr, Fe and Co too low in energy beside many of their compounds, so one that has been made can seem unstable, most of all where that element is among its competing phases.", "r²SCAN can give a metal moments that are too large, or that the real one lacks, and can choose the wrong order.", "r²SCAN's large moments on Mn made several metals' volumes over 5% too large in our tests."], "caution": "Some of these results are doubtful; see the notes after them.", "structure": {"cell": {"a": 5.597, "c": 3.252}, "sites": [["Mn", "2e", 0, 0.5, 0.5], ["Mn", "4j", 0.2491, 0.2491, 0], ["Fe", "1b", 0, 0, 0.5], ["Co", "1d", 0.5, 0.5, 0.5]], "relaxed_in": "r²SCAN", "starting_structure": "a calculated one from the Alexandria database"}, "values": {"sites": {"Mn1": {"Vzz_1e21_V_per_m2": -0.91, "asymmetry": 0.64, "isotope": "55Mn", "quadrupole_coupling_size_MHz": 7.27, "highest_NQR_line_MHz": 2.04}, "Mn2": {"Vzz_1e21_V_per_m2": -2.68, "asymmetry": 0.89, "isotope": "55Mn", "quadrupole_coupling_size_MHz": 21.3, "highest_NQR_line_MHz": 5.74}, "Fe": {"Vzz_1e21_V_per_m2": -1.26, "asymmetry": 0.0}, "Co": {"Vzz_1e21_V_per_m2": 0.06, "asymmetry": 0.0, "Vzz_axis": "along c", "isotope": "59Co", "quadrupole_coupling_size_MHz": 0.602, "highest_NQR_line_MHz": 0.129}}}, "ground_state": {"method": "r²SCAN", "program": "dft", "energy_above_hull_meV_per_atom": 59, "magnetic_order": "ferrimagnetic"}, "notes_on_the_results": {"notes": ["By Löwdin's projections, Co's d orbitals hold 7.87 electrons, and dxy + dx²−y² − (dxz + dyz)/2 − dz² is +0.04, with z along the axis of Vzz. These counts move charge from anions to cations, so they compare only between sites with like neighbours, and to about 0.03 electron. A positive imbalance makes Vzz more positive, but uneven p orbitals, which aren't counted, often outweigh it.", "At Mn1, Mn2 and Fe, a coarser mesh of k-points may change the gradient by up to a quarter, or by 0.04 × 10²¹ V/m² where it is small.", "Where the asymmetry is near 1, Vzz's sign and axis say little.", "The remaining notes are on the crystal's structure and ground state.", "The crystal's relaxation moved far from the starting structure.", "The crystal's relaxation began in space group Cmmm with 8 atoms in the primitive cell, and ended within 0.03 Å of the higher symmetry of space group P4/mmm."]}, "run_times": {"this_property": ["r²SCAN single point with electric field gradients, 2 runs (8 atoms, spin-polarised): 41 s (1,792 k-points) and 61 s (3,872 k-points) on 16 vCPUs (AMD EPYC).", "r²SCAN single point (8 atoms, 882 k-points, spin-polarised): 1.7 min on 4 vCPUs (Intel Xeon).", "Together these used 34 vCPU-minutes."]}}